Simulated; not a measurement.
{"formula": "Ba2CuPuO6", "space_group": "I4/m", "property": "relaxed structure and formation energy", "method": {"name": "r²SCAN", "program": "dft", "known_error": "On compounds of Pa to Cm in our tests, with or without rVV10, it missed over 50 measured formation enthalpies by 0.07 to 0.08 eV per atom and 147 volumes by 2.2% on average."}, "notes": ["A learned potential took the relaxation's first steps, and DFT finished it. No distortion of lower symmetry was looked for, except any that an order of spins or orbitals brings, so the crystal may be unstable against one.", "The values with spin–orbit coupling rest on a further run, with no atom moved and the spins started along c. All the others leave it out. With Pa to Cm we haven't tested the coupling's effect on the formation energy against measurement, and it can differ much between functionals and between programs.", "The hull is built from a list of measured and predicted phases of these elements, in the same method. Most of those were relaxed by a learned potential and then loosely by DFT, which in a few left the potential's cell as it was.", "In our tests the cohesive energies of 22 transition metals missed by 0.4 eV per atom on average, and a compound carries its elements' errors in proportion.", "In our tests the cohesive energies of Th to Cm missed by up to 1 eV per atom.", "The density takes Pu's mass number as 244.", "A label such as O1 counts that element's sites, in the structure's order.", "The formation energy is relative to bcc Ba, fcc Cu, distorted δ-Pu (not its usual form, antiferromagnetic in r²SCAN, unlike the real metal) and O₂ molecules.", "Our list of phases has no other structure of this formula, so none was compared.", "Plutonium has no stable isotope, so this crystal is radioactive.", "Its gap is called direct or indirect in the zone of the magnetic cell, which is twice as large as the crystal's primitive cell and folds its bands.", "With spin–orbit coupling a gap in r²SCAN is usually too narrow, so it needn't be nearer the real one than the gap without.", "r²SCAN can choose the wrong magnetic order, or give one to a crystal that really has none."], "caution": "Some of these results are doubtful; see the notes after them.", "values": {"formation_energy_eV_per_atom": -2.582, "energy_above_hull_meV_per_atom": 5, "cohesive_energy_eV_per_atom": 5.41, "band_gap_eV": 0.98, "gap_is_direct": true, "least_direct_gap_eV": 0.98, "density_g_per_cm3": 7.76, "volume_Å3_per_atom": 14.51, "magnetic_order": "antiferromagnetic", "kind_of_order_is_decided_in_this_method": false, "net_moment_μB_per_formula_unit": 0.0, "formation_energy_with_spin_orbit_eV_per_atom": -2.638, "band_gap_with_spin_orbit_eV": 0.84, "dimensions_of_bonding": 3, "is_polar": false, "nearest_neighbours_Å": {"Pu–O": 1.95, "Cu–O": 1.97, "Ba–O": 2.88}, "neighbours": {"Ba": "12 O (4 at 2.88, 4 at 2.89 and 4 at 3.11 Å) [BaO₁₂ cuboctahedron]", "Cu": "6 O (4 at 1.97 and 2 at 2.44 Å) [CuO₆ octahedron, uneven bonds]", "Pu": "6 O (2 at 1.95 and 4 at 2.11 Å) [PuO₆ octahedron]", "O1": "1 Pu at 1.95 Å, 1 Cu at 2.44 Å and 4 Ba at 2.88 Å", "O2": "1 Cu at 1.97 Å, 1 Pu at 2.11 Å and 4 Ba (2 at 2.89 and 2 at 3.11 Å)"}, "shortest_distances_of_other_pairs_Å": {"Ba–Cu": 3.62, "Ba–Pu": 3.62}, "lowest_mixture_of_other_formulas": [{"formula": "Ba2PuO5", "space_group": "C2/c", "share_of_atoms": 0.8, "formation_energy_eV_per_atom": -3.04, "structure_is_from": "Alexandria"}, {"formula": "CuO", "space_group": "C2/c", "share_of_atoms": 0.2, "formation_energy_eV_per_atom": -0.771, "structure_is_from": "the Materials Project"}], "energy_above_that_mixture_meV_per_atom": 5}, "structure": {"cell": {"a": 5.744, "c": 8.796}, "sites": [["Ba", "4d", 0, 0.5, 0.25], ["Cu", "2a", 0, 0, 0], ["Pu", "2b", 0, 0, 0.5], ["O", "4e", 0, 0, 0.2779], ["O", "8h", 0.2212, 0.2611, 0]], "relaxed_in": "r²SCAN", "before_relaxation": {"source": "a calculated one, made by putting other elements into a structure from the Materials Project or the Crystallography Open Database and relaxing it with the learned potential PET-OMat", "space_group": "I4/m", "cell": {"a": 5.798, "c": 8.98}, "sites": [["Ba", "4d", 0, 0.5, 0.25], ["Cu", "2a", 0, 0, 0], ["Pu", "2b", 0, 0, 0.5], ["O", "4e", 0, 0, 0.2757], ["O", "8h", 0.2288, 0.2667, 0]]}}, "notes_on_the_results": {"notes": ["Through its 12 O, Ba shares faces with 6 Ba, 4 Cu and 4 Pu, and corners with 12 Ba. Through its 6 O, Cu shares faces with 8 Ba, and corners with 6 Pu. Through its 6 O, Pu shares faces with 8 Ba, and corners with 6 Cu.", "The magnetic order is undecided, since the lowest states are too close to rank with confidence.", "Without a U, the gap in r²SCAN of a compound with moments on an open d shell can be several times too narrow."]}, "run_times": {"relaxation_and_ground_state": ["r²SCAN single point, 9 runs: from 8 s (10 atoms, 75 k-points, light settings) to 91 s (10 atoms, 300 k-points, spin-polarised) on 4 vCPUs (AMD EPYC), summing to 4.4 min.", "r²SCAN single point, 8 runs (spin-polarised): from 32 s (10 atoms, 4×4×4 k-mesh) to 4.7 min (40 atoms, 64 k-points, light settings) on 16 vCPUs, summing to 10 min.", "r²SCAN relaxation, 2 runs (spin-polarised): 48 s (10 atoms, 5×5×5 k-mesh, 7 steps) and 5.2 min (20 atoms, 72 k-points, 12 steps) on 16 vCPUs (AMD EPYC).", "r²SCAN single point with band energies, 3 runs (20 atoms, spin-polarised): from 28 s (36 k-points, bands at 12 k-points) to 57 s (150 k-points, bands at 85 k-points) on 16 vCPUs (AMD EPYC), summing to 2.2 min.", "r²SCAN+SOC single point with band energies, 2 runs (20 atoms, 36 k-points): 2.8 min (bands at 12 k-points) and 10 min (with a search for the band edges over many further k-points) on 16 vCPUs (Intel Xeon).", "Together these used 8.7 vCPU-hours."]}}